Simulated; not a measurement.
{"formula": "ZnFeSi4O10", "space_group": "P4/ncc", "property": "altermagnetism and spin splitting", "method": {"name": "r²SCAN+U (U = 2.5 eV on Fe)", "program": "dft", "known_error": "Its classing of a given order agreed with a second analysis for all 137 antiferromagnets in our tests, so it is as sure as the calculated order and structure."}, "notes": ["These values belong to the calculated collinear order, which may well not be the real one, and another order would have others.", "In the calculated order, spins are opposed in all of the Fe–Fe pairs at 5.47 Å and in none at 7.23 Å. The real crystal's pattern can be another.", "The remaining notes are on the crystal's structure and ground state.", "In our tests on oxides, the gap in r²SCAN with a U missed measured ones by 0.5 eV on average, and was about as often too wide as too narrow.", "r²SCAN+U can choose the wrong magnetic order, or give one to a crystal that really has none."], "caution": "Some of these results are doubtful; see the notes after them.", "structure": {"origin_choice": 2, "cell": {"a": 7.228, "c": 14.781}, "sites": [["Zn", "4b", 0.75, 0.25, 0], ["Fe", "4c", 0.25, 0.25, 0.0658], ["Si", "16g", 0.0135, 0.5941, 0.145], ["O", "8f", 0.5649, 0.4351, 0.25], ["O", "16g", 0.0024, 0.1862, 0.8737], ["O", "16g", 0.0213, 0.6666, 0.4255]], "relaxed_in": "r²SCAN+U (U = 2.5 eV on Fe)", "starting_structure": "a calculated one from the Materials Project"}, "values": {"is_altermagnet": false, "largest_spin_moment_within_a_sphere_μB": 3.48, "best_other_order_less_best_altermagnet_meV_per_magnetic_atom": -0.3}, "ground_state": {"method": "r²SCAN+U", "program": "dft", "energy_above_hull_meV_per_atom": 60, "magnetic_order": "antiferromagnetic", "kind_of_order_is_decided_in_this_method": false}, "notes_on_the_results": {"notes": ["It isn't an altermagnet, since an inversion takes one spin's atoms to the other's, which makes the two spins' bands the same at every k-point. Of the orders that were searched, the best altermagnet lies within 0.5 meV per Fe of it, which is too close to rank. That compares the best order of each sort on the structure and k-points of the search's rougher runs, and so leaves out what each gains by relaxing.", "The remaining notes are on the crystal's structure and ground state.", "The magnetic order is undecided, since the lowest states are too close to rank with confidence.", "The gap depends on the order: in r²SCAN+U and on the same k-points, another state, with a net moment of 2.0 μB per formula unit, has a gap that is 0.09 eV narrower."]}}